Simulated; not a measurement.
{"formula": "Fr2NaMnH6", "space_group": "P-3m1", "property": "relaxed structure and formation energy", "method": {"name": "r²SCAN", "program": "dft", "known_error": "On compounds other than oxides and halides in our tests, it missed measured formation enthalpies by 0.06 eV per atom and volumes by 1.6% on average."}, "notes": ["DFT took every step of the relaxation. No distortion of lower symmetry was looked for, except any that an order of spins or orbitals brings, so the crystal may be unstable against one.", "The values with spin–orbit coupling rest on a further run, with no atom moved and the spins started along c. All the others leave it out.", "The hull is built from a list of measured and predicted phases of these elements, in the same method. Most of those were relaxed by a learned potential and then loosely by DFT, which in a few left the potential's cell as it was.", "The formation energy leaves out zero-point energy, which matters with so much hydrogen.", "Our list of phases has no other structure of this formula, so none was compared.", "Nearly all the compounds of Fr from which the hull is built are copies of like elements' compounds, so a missing competing phase is likelier than usual.", "Francium has no stable isotope, so this crystal is radioactive.", "Its gap is called direct or indirect in the zone of the magnetic cell, which is twice as large as the crystal's primitive cell and folds its bands.", "r²SCAN can choose the wrong magnetic order, or give one to a crystal that really has none."], "caution": "Some of these results are doubtful; see the notes after them.", "structure": {"cell": {"a": 6.37, "c": 5.555}, "sites": [["Fr", "2d", "1/3", "2/3", 0.2764], ["Na", "1a", 0, 0, 0], ["Mn", "1b", 0, 0, 0.5], ["H", "6i", 0.125, 0.875, 0.6726]], "relaxed_in": "r²SCAN", "before_relaxation": {"source": "a guess, made by putting other elements into another crystal's structure, with its cell estimated from like compounds, by learned potentials and a fit to DFT's volumes", "space_group": "P-3m1", "cell": {"a": 6.306, "c": 5.643}, "sites": [["Fr", "2d", "1/3", "2/3", 0.2884], ["Na", "1a", 0, 0, 0], ["Mn", "1b", 0, 0, 0.5], ["H", "6i", 0.1254, 0.8746, 0.6708]]}}, "values": {"formation_energy_eV_per_atom": -0.199, "energy_above_hull_meV_per_atom": 4, "band_gap_eV": 0.82, "gap_is_direct": false, "least_direct_gap_eV": 0.87, "density_g_per_cm3": 4.51, "volume_Å3_per_atom": 19.52, "magnetic_order": "antiferromagnetic", "kind_of_order_is_decided_in_this_method": true, "net_moment_μB_per_formula_unit": 0.0, "formation_energy_with_spin_orbit_eV_per_atom": -0.201, "band_gap_with_spin_orbit_eV": 0.82, "dimensions_of_bonding": 3, "is_polar": false, "nearest_neighbours_Å": {"Mn–H": 1.68, "Na–H": 2.28, "Fr–H": 3.18}, "neighbours": {"Fr": "9 H (3 at 3.18 and 6 at 3.23 Å)", "Na": "6 H at 2.28 Å", "Mn": "6 H at 1.68 Å [MnH₆ octahedron]", "H": "1 Mn at 1.68 Å, 1 Na at 2.28 Å and 3 Fr (1 at 3.18 and 2 at 3.23 Å)"}, "shortest_distances_of_other_pairs_Å": {"Na–Mn": 2.78, "Fr–Mn": 3.88, "Fr–Na": 3.99}, "lowest_mixture_of_other_formulas": [{"formula": "Fr2MnH6", "space_group": "P6_3mc", "share_of_atoms": 0.45, "formation_energy_eV_per_atom": -0.173, "structure_is_by_analogy": true}, {"formula": "Fr3MnH5", "space_group": "I4/mcm", "share_of_atoms": 0.3, "formation_energy_eV_per_atom": -0.208, "structure_is_by_analogy": true}, {"formula": "NaH", "space_group": "Fm-3m", "share_of_atoms": 0.167, "formation_energy_eV_per_atom": -0.288, "structure_is_from": "the Materials Project"}, {"formula": "NaMnH3", "space_group": "R-3m", "share_of_atoms": 0.083, "formation_energy_eV_per_atom": -0.179, "structure_is_from": "Alexandria"}], "energy_above_that_mixture_meV_per_atom": 4}, "notes_on_the_results": {"notes": ["Through its 6 H, Na shares faces with 2 Mn. Through its 6 H, Mn shares faces with 2 Na. That count leaves out Fr.", "The formation energy is relative to bcc Fr (a calculated form, as the solid has never been made), bcc Na, antiferromagnetic δ-Mn (lower in r²SCAN than its usual form) and H₂ molecules.", "The relaxed crystal is itself among the listed phases, one built by analogy with a form of Cs₂NaMnH₆.", "Without a U, the gap in r²SCAN of a compound with moments on an open d shell can be several times too narrow."]}, "run_times": {"relaxation_and_ground_state": ["r²SCAN single point, 7 runs: from 5 s (10 atoms, 80 k-points, spin-polarised, light settings) to 79 s (20 atoms, 36 k-points, spin-polarised, light settings) on 4 vCPUs, summing to 3.1 min.", "r²SCAN single point, 3 runs (20 atoms, spin-polarised): from 11 s (40 k-points, light settings) to 41 s (36 k-points, light settings) on 16 vCPUs (Intel Xeon), summing to 65 s.", "r²SCAN relaxation (10 atoms, 5×5×5 k-mesh, spin-polarised, 5 steps): 18 s on 16 vCPUs (Intel Xeon).", "r²SCAN single point with band energies, 3 runs (20 atoms, spin-polarised): from 14 s (36 k-points, bands at 9 k-points) to 41 s (144 k-points, bands at 68 k-points) on 16 vCPUs (Intel Xeon), summing to 90 s.", "r²SCAN+SOC single point with band energies (20 atoms, 36 k-points, bands at 9 k-points): 1.9 min on 16 vCPUs (Intel Xeon).", "Together these used 90 vCPU-minutes."]}}